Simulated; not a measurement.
{"formula": "Mg2(SeO3)F2", "space_group": "Pnma", "property": "point defect", "of": {"defect": "interstitial H"}, "method": {"name": "HSE06 supercell at one k-point, with the atoms held where r²SCAN left them after a search in PBEsol, and corrected for its size", "program": "VASP 6.6.1, with our DFT code for the band gap and the permittivities, and pydefect 0.10.1 for the correction"}, "notes": ["Charges from +1 to −1 were calculated, in a supercell of 128 atoms whose images lie 12.4 Å apart. There, at one mean-value k-point, away from Γ, VASP relaxed eleven defect structures with PBEsol, and then, with r²SCAN, the best at each charge that the defect held. A relaxation stops, often at its first step in the second functional, once it is predicted to gain under 4 meV more in the first or 8 meV in the second, and that gain is counted. One that runs out of steps may have up to 50 meV left. The size correction (after Kumagai and Oba) uses a static permittivity of 5.6 to 7.3 by axis.", "Only its likeliest places were calculated, so a lower one may have been missed. Only the nearest neighbours are listed, so longer bonds may be left out.", "The remaining notes are on the crystal's structure and ground state.", "The gap in r²SCAN is typically 20 to 30% too narrow, by our tests."], "caution": "Some of these results are doubtful; see the notes after them.", "values": {"host_band_gap_eV": 6.81, "stable_charges": [1, 0, -1], "transition_levels": [{"charges": "+1/0", "above_valence_band_eV": 3.24, "below_conduction_band_eV": 3.57}, {"charges": "0/-1", "above_valence_band_eV": 3.95, "below_conduction_band_eV": 2.85}]}, "structure": {"cell": {"a": 7.156, "b": 10.107, "c": 5.193}, "sites": [["Mg", "8d", 0.0938, 0.0629, 0.2469], ["Se", "4c", 0.3193, 0.25, 0.8477], ["O", "4c", 0.163, 0.25, 0.1027], ["O", "8d", 0.0407, 0.621, 0.4273], ["F", "8d", 0.159, 0.5417, 0.9251]], "relaxed_in": "r²SCAN", "starting_structure": "a guess, made by putting other elements into another crystal's structure, and relaxing or resizing it with learned potentials"}, "ground_state": {"method": "r²SCAN", "program": "our DFT code", "energy_above_hull_meV_per_atom": 0, "magnetic_order": "none"}, "notes_on_the_results": {"notes": ["VASP then ran HSE06 on four of the defect's structures and on the perfect cell, with the atoms held. Those are the states that were stable in r²SCAN or might become so, and the hybrid hasn't tested any other charge. The valence-band top is the perfect cell's highest level, moved by r²SCAN's step from its k-point to the true top, and the gap of 6.8 eV is HSE06's by our DFT code.", "As the Fermi level rises through the gap, the defect's charge goes from +1 to 0, then −1. (+1/0) lies 3.24 eV above the valence-band top and 3.57 eV below the conduction-band bottom. (0/−1) lies 3.95 eV above the valence-band top and 2.85 eV below the conduction-band bottom.", "Counting from the valence-band top, the study from r²SCAN's energies, in the same gap, has (+1/0) at 3.16 eV; (0/−1) at 3.99 eV.", "At a charge of +1, it has 1 O at 0.97 Å. At a charge of 0, with one unpaired electron and 59% of the atoms' spin on one Se, it has 1 O at 0.97 Å. At a charge of −1, it has 1 O at 0.99 Å, and one Se atom has moved 0.8 Å away from it.", "In r²SCAN the lowest state at a charge of −1 came from the proton's own structure, and lies 1.34 eV below the best from the other starting structures. From +1 to that state the H stays bonded to O, and one Se–O bond lengthens from 1.98 to 2.97 Å.", "HSE06 often makes so wide a gap too narrow, by a few tenths of an eV or, in the widest, by over 2 eV, so levels may lie further from one edge or both than is given, and one just inside the true gap may be missed."], "on_the_method": {"known_error": "This sort of defect wasn't checked systematically, but donors' levels deeper than 0.1 eV were 0.3 eV from measured ones on average, and anion vacancies' 0.5 eV."}}, "run_times": {"this_property": ["Our DFT code, r²SCAN single point (32 atoms, 36 k-points): 8 s on 4 vCPUs (AMD EPYC).", "Our DFT code, HSE06 single point with band energies (32 atoms, 18 k-points, bands at 4 k-points): 2.4 min on 16 vCPUs (Intel Xeon).", "Our DFT code, r²SCAN single point with band energies (32 atoms, 64 k-points, bands at 4 k-points): 14 s on 16 vCPUs (Intel Xeon).", "Our DFT code, r²SCAN DFPT Γ-point phonons, permittivity and Born charges with their ground state (32 atoms, 36 k-points, further k-points of its own for the field's response): 78 s on 16 vCPUs (AMD EPYC).", "pydefect, finite-size charge corrections, 15 runs: 2 to 4 s each on 4 vCPUs (AMD EPYC), summing to 43 s.", "Its runs, timed or not, include those on the perfect crystal, and the semilocal search for the defect's structures."]}}